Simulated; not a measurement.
{"formula": "Sr2Pt4Al3Ge", "space_group": "P-4m2", "property": "orbital make-up of the electronic states", "method": {"name": "r²SCAN, with Löwdin's projections of the states", "program": "our DFT code", "known_error": "In our tests on 61 crystals, our DFT code and VASP agreed within 0.05 eV on a centre and 1 point on a share nine times in ten, but another choice of orbitals often changes a share by 10 to 60% of itself, and typically moves a centre by 0.1 eV, or by 0.3 for an early metal's d and 0.7 for a metal's p."}, "notes": ["Our DFT code projects the states on free atoms' orbitals, made orthogonal by Löwdin's method, and our own script averages over energy, so counts and shares are approximate.", "A shell's centre is the mean energy of the middle 80% of its filled states, over all its element's atoms, and its marks are the means around their 10% and 90% points. Its count includes its share of the bonds, so a formally empty shell has one too.", "Energies are from the Fermi level, and states are counted down to −12 eV, or −17 for Al 3p, Ge 4s and Ge 4p. A shell may have gaps between its marks, so its centre is a mean and needn't be a level. Weight in a distant band can pull a mark far out, and the centre too.", "Densities of states are of both spins, and are converged to about 5%, except beside narrow peaks and in dips. Those at the Fermi level are averaged over about 0.1 eV, so beside a steep edge they take in its tail.", "The rest of the states lies in shells that aren't named, such as most elements' outer s, or in no orbital, as between the atoms. Most metals' empty p shells aren't projected on, so their neighbours' counts and shares take in part of that weight.", "The empty d shell of Sr is projected on for the shares, and not for the counts.", "The d shell of Sr is wide enough to take in part of the neighbours' states, so its weight at the Fermi level can be too high.", "These states are calculated without spin–orbit coupling, which would split Pt 5d."], "structure": {"cell": {"a": 4.445, "c": 9.957}, "sites": [["Sr", "2g", 0, 0.5, 0.2476], ["Pt", "1a", 0, 0, 0], ["Pt", "1b", 0.5, 0.5, 0], ["Pt", "2g", 0, 0.5, 0.6263], ["Al", "1c", 0.5, 0.5, 0.5], ["Al", "2g", 0, 0.5, 0.8791], ["Ge", "1d", 0, 0, 0.5]], "relaxed_in": "r²SCAN", "starting_structure": "a calculated one from the Alexandria database"}, "values": {"filled_shells": {"Pt 5d": {"electrons_per_atom": 9.2, "centre_eV": -3.73, "lower_mark_eV": -5.3, "upper_mark_eV": -2.3}, "Al 3p": {"electrons_per_atom": 2.2, "centre_eV": -3.36, "lower_mark_eV": -6.6, "upper_mark_eV": -0.5}, "Ge 4s": {"electrons_per_atom": 1.5, "centre_eV": -8.87, "lower_mark_eV": -10.5, "upper_mark_eV": -2.5}, "Ge 4p": {"electrons_per_atom": 3.0, "centre_eV": -3.48, "lower_mark_eV": -6.6, "upper_mark_eV": -0.4}}, "states_at_the_fermi_level_per_eV_per_atom": 0.45, "mean_states_per_eV_per_atom_in_ranges_from_the_fermi_level": {"−1.5 to 0 eV": 0.38, "−0.3 to 0 eV": 0.48, "0 to 0.3 eV": 0.42, "0 to 1.5 eV": 0.41}, "shares_at_the_fermi_level_percent": {"Al 3p": 26, "Pt 5d": 25, "Sr 4d": 19, "Ge 4p": 14, "Ge 4s": 1, "the rest": 17}, "states_at_the_fermi_level_per_eV_per_atom_of_its_element": {"Sr 4d": 0.42, "Pt 5d": 0.28, "Al 3p": 0.38, "Ge 4s": 0.031, "Ge 4p": 0.61}}, "ground_state": {"method": "r²SCAN", "program": "our DFT code", "energy_above_hull_meV_per_atom": 51, "magnetic_order": "none"}, "notes_on_the_results": {"notes": ["Within 1.5 eV of the Fermi level the density of states, per eV and atom and averaged over about 0.1 eV, is highest (0.50) at −0.40 eV. Within 1.5 eV of the Fermi level it is lowest (0.25) at −1.30 eV."]}, "run_times": {"this_property": ["Our DFT code, r²SCAN single point with density of states, 2 runs (10 atoms, 256 k-points, 1,575-point k-mesh for the density of states): 30 to 32 s each on 16 vCPUs (AMD EPYC).", "Of these, the runs added for the analysis of the shells (methods run: r²SCAN) used 8.0 vCPU-minutes.", "Of these, the runs added for the analysis of the Fermi level (methods run: r²SCAN) used 8.5 vCPU-minutes.", "A calculation may also rest on runs that weren't added for it."]}}